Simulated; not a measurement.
{"formula": "K3Cu2Cl9", "space_group": "P-3m1", "property": "effective masses", "method": {"name": "r²SCAN without spin–orbit coupling or phonons, as the bare bands' conductivity masses, averaged over each edge's carriers at 300 K", "program": "The DFT code and BoltzTraP2 26.3.1", "known_error": "We have no test on magnets, whose masses depend strongly on the functional."}, "notes": ["A carrier's mass is the harmonic mean over directions.", "The distance to the next band is the least at one k-point, among the states within 0.1 eV of the edge.", "Spin–orbit coupling splits a degenerate valence top, and can make the holes' density-of-states mass lighter.", "The moments are held in their order, which a real crystal may have lost at 300 K. Another order, even of nearly the same energy, can halve or double a heavy mass.", "The remaining notes are on the crystal's structure and ground state.", "r²SCAN can choose the wrong magnetic order, or give one to a crystal that really has none."], "caution": "Some of these results are doubtful; see the notes after them.", "structure": {"cell": {"a": 6.796, "c": 8.394}, "sites": [["K", "1a", 0, 0, 0], ["K", "2d", "1/3", "2/3", 0.3467], ["Cu", "2d", "1/3", "2/3", 0.8288], ["Cl", "3e", 0.5, 0, 0], ["Cl", "6i", 0.1725, 0.8275, 0.6785]], "relaxed_in": "r²SCAN", "starting_structure": "a calculated one from the Alexandria database"}, "values": {"electron_mass_mₑ": 0.76, "electron_masses_by_direction_mₑ": {"in the ab plane": 0.69, "along c": 0.98}, "electron_density_of_states_mass_mₑ": 1.7, "effective_density_of_conduction_states_at_300_K_per_cm3": 5.4e+19, "conduction_bottom_at": "L", "distance_to_the_next_conduction_band_of_its_spin_eV": 0.45, "hole_mass_mₑ": 2.3, "hole_masses_by_direction_mₑ": {"in the ab plane": 2.1, "along c": 3.0}, "hole_density_of_states_mass_mₑ": 6.0, "effective_density_of_valence_states_at_300_K_per_cm3": 3.7e+20, "valence_top_at": "A", "distance_to_the_next_valence_band_of_its_spin_eV": 0.0}, "ground_state": {"method": "r²SCAN", "program": "dft", "energy_above_hull_meV_per_atom": 39, "magnetic_order": "antiferromagnetic"}, "notes_on_the_results": {"notes": ["Two bands of one spin meet at the valence top, to within 5 meV.", "The gap of these bands, 0.26 eV, is well under HSE06's, 1.16, but HSE06 can overstate the gaps of such compounds, so either may be the nearer.", "The real crystal may be a metal, without these band edges.", "The remaining notes are on the crystal's structure and ground state.", "Without a U, the gap in r²SCAN of a compound with moments on an open d shell can be several times too narrow."]}, "run_times": {"this_property": ["r²SCAN single point with band energies, 6 runs (14 atoms, 144 k-points, spin-polarised): from 17 s (bands at 75 k-points) to 1.7 min (bands at 320 k-points) on 16 vCPUs, summing to 6.2 min.", "BoltzTraP2, band interpolation and Boltzmann transport (14 atoms, 18 bands, 461 irreducible k-points): 12 s on 4 vCPUs (AMD EPYC).", "Together these used 99 vCPU-minutes."]}}